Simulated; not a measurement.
{"formula": "Fe5Te4", "space_group": "C2/m", "property": "relaxed structure and formation energy", "method": {"name": "r²SCAN", "program": "dft", "known_error": "On magnetic metals in our tests, it missed measured formation enthalpies by 0.08 eV per atom and volumes by 2% on average. Its competing phases and elements may have used any of our builds. Put on one zero, their energies agreed within 0.13 meV per atom in nine of ten, but about one magnetic run in fifty ended in another state."}, "notes": ["The values with spin–orbit coupling rest on a further run, with no atom moved and the spins started along c. All the others leave it out.", "The hull is built from a list of measured and predicted phases of these elements, in the same method. Most of those were relaxed by a learned potential and then loosely by DFT, which in a few left the potential's cell as it was.", "In our tests the cohesive energies of 22 transition metals missed by 0.4 eV per atom on average, and a compound carries its elements' errors in proportion.", "The states at the Fermi level are averaged over about 0.1 eV.", "A label such as Fe1 counts that element's sites, in the structure's order.", "The formation energy is relative to ferromagnetic bcc Fe and trigonal Te.", "Our list of phases has no other structure of this formula, so none was compared.", "r²SCAN can give a metal moments that are too large, or that the real one lacks, and can choose the wrong order.", "r²SCAN puts the magnetic metals Cr, Fe and Co too low in energy beside many of their compounds, so this crystal's energy above the hull may be too high."], "structure": {"cell": {"a": 13.273, "b": 4.034, "c": 9.403, "beta": 133.79}, "sites": [["Fe", "2a", 0, 0, 0], ["Fe", "4i", 0.337, 0, 0.7409], ["Fe", "4i", 0.4136, 0, 0.0614], ["Te", "4i", 0.0718, 0, 0.3491], ["Te", "4i", 0.2739, 0, 0.1992]], "relaxed_in": "r²SCAN", "before_relaxation": {"source": "a calculated one from the Alexandria database", "space_group": "C2/m", "cell": {"a": 13.065, "b": 3.966, "c": 9.171, "beta": 132.85}, "sites": [["Fe", "2a", 0, 0, 0], ["Fe", "4i", 0.3309, 0, 0.7353], ["Fe", "4i", 0.4184, 0, 0.0725], ["Te", "4i", 0.0731, 0, 0.3559], ["Te", "4i", 0.2729, 0, 0.1966]]}}, "values": {"formation_energy_eV_per_atom": -0.069, "energy_above_hull_meV_per_atom": 51, "cohesive_energy_eV_per_atom": 3.67, "band_gap_eV": 0.0, "states_at_fermi_level_per_eV_per_atom": 0.38, "unenhanced_sommerfeld_coefficient_mJ_per_K2_per_mol_of_atoms": 0.89, "density_g_per_cm3": 7.21, "volume_Å3_per_atom": 20.19, "magnetic_order": "antiferromagnetic", "kind_of_order_is_decided_in_this_method": true, "net_moment_μB_per_formula_unit": 0.0, "formation_energy_with_spin_orbit_eV_per_atom": -0.064, "band_gap_with_spin_orbit_eV": 0.0, "states_at_fermi_level_with_spin_orbit_per_eV_per_atom": 0.37, "dimensions_of_bonding": 3, "is_polar": false, "nearest_neighbours_Å": {"Fe–Fe": 2.42, "Fe–Te": 2.7}, "neighbours": {"Fe1": "8 Fe (4 at 2.58 and 4 at 2.72 Å) and 4 Te (2 at 2.70 and 2 at 2.71 Å)", "Fe2": "4 Fe (1 at 2.42, 1 at 2.43 and 2 at 2.72 Å) and 5 Te (2 at 2.77, 2 at 2.78 and 1 at 2.83 Å)", "Fe3": "4 Fe (1 at 2.42, 1 at 2.43 and 2 at 2.58 Å) and 5 Te (2 at 2.80, 2 at 2.82 and 1 at 2.91 Å)", "Te1": "6 Fe at 2.71 to 2.83 Å", "Te2": "6 Fe at 2.70 to 2.91 Å"}, "lowest_mixture_of_other_formulas": [{"formula": "FeTe", "space_group": "Cmme", "share_of_atoms": 0.889, "formation_energy_eV_per_atom": -0.134, "structure_is_from": "the Materials Project"}, {"formula": "Fe", "share_of_atoms": 0.111}], "energy_above_that_mixture_meV_per_atom": 51}, "notes_on_the_results": {"notes": ["DFT reaches this structure both by itself and after a learned potential has taken the relaxation's first steps. No distortion of lower symmetry was looked for, except any that an order of spins or orbitals brings, so the crystal may be unstable against one.", "Through its 4 Te, Fe1 shares edges with 8 Fe, and corners with 4 Fe (Fe–Te–Fe 131°). Through their 5 Te, Fe2 and Fe3 each share edges with 8 Fe, and corners with 9 Fe (Fe–Te–Fe 115 to 133°)."]}, "run_times": {"relaxation_and_ground_state": ["The learned potential PET-OMat, first guess at the structure, which DFT may not use (9 atoms): 16 s on 4 vCPUs (AMD EPYC).", "r²SCAN single point, 3 runs (9 atoms): from 14 s to 15 s (both of those: 72 k-points, spin-polarised) on 4 vCPUs (AMD EPYC), summing to 43 s.", "r²SCAN single point, 34 runs (spin-polarised): from 7 s (9 atoms, 192 k-points, light settings) to 27 s (9 atoms, 540 k-points) on 16 vCPUs (AMD EPYC), summing to 8.0 min.", "r²SCAN relaxation, 9 runs (spin-polarised): from 9 s (9 atoms, 81 k-points, 5 steps) to 2.6 min (18 atoms, 112 k-points, 14 steps) on 16 vCPUs (AMD EPYC), summing to 9.8 min.", "r²SCAN single point with band energies (18 atoms, 270 k-points, bands at 192 k-points, spin-polarised): 1.7 min on 16 vCPUs (AMD EPYC).", "r²SCAN single point with density of states (18 atoms, 63 k-points, 504-point k-mesh for the density of states, spin-polarised): 32 s on 16 vCPUs (AMD EPYC).", "r²SCAN+SOC single point with density of states (18 atoms, 63 k-points, 504-point k-mesh for the density of states): 2.8 min on 16 vCPUs (AMD EPYC).", "Together these used 6.2 vCPU-hours."]}}